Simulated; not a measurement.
{"formula": "Y8Si3AsTe3", "space_group": "R-3m", "property": "Bader charges", "method": {"name": "r²SCAN+rVV10, with Bader's analysis of the density", "program": "our DFT code", "known_error": "In our tests on over 100 crystals, our DFT code's and VASP's mean charges of an element differed by 0.01 e in the median, and by about 0.3 e at most, in perchlorates, where our DFT code's match a calculation with all the electrons."}, "notes": ["Sites are numbered by element in the order of the structure's list, and are given only where an element's atoms differ by 0.05 e or more.", "A Bader charge is not an oxidation state: in a salt it's usually smaller, and in an alloy it also counts how the atoms share the space.", "Our own script averages the atoms' charges, and gives any maximum of the density on a bond between two like atoms of a non-metal or metalloid to those atoms.", "Electrons between the atoms, as in an electride, count as an atom's unless the density has a maximum there.", "The values leave out spin–orbit coupling."], "structure": {"cell": {"a": 8.365, "c": 20.916}, "sites": [["Y", "6c", 0, 0, 0.2398], ["Y", "18h", 0.1633, 0.8367, 0.0925], ["Si", "9d", 0.5, 0, 0.5], ["As", "3b", 0, 0, 0.5], ["Te", "9e", 0.5, 0, 0]], "relaxed_in": "r²SCAN+rVV10", "starting_structure": "a calculated one from the Alexandria database"}, "values": {"mean_charges_e": {"Y": 1.61, "Si": -2.21, "As": -1.87, "Te": -1.46}, "charges_of_unlike_sites_e": {"Y1": 1.7, "Y2": 1.58}, "mean_basin_volumes_Å3": {"Y": 19.4, "Si": 36.3, "As": 34.2, "Te": 41.3}}, "ground_state": {"method": "r²SCAN+rVV10", "program": "our DFT code", "energy_above_hull_meV_per_atom": 84, "magnetic_order": "none"}, "run_times": {"this_property": ["Our DFT code, r²SCAN+rVV10 single point with Bader charges (15 atoms, 6×6×6 k-mesh): 24 s on 16 vCPUs (Intel Xeon)."]}}